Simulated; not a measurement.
{"formula": "Ca2CrF6", "space_group": "P4_2/mnm", "property": "Bader charges", "method": {"name": "r²SCAN+U (U = 1 eV on Cr), with Bader's analysis of the density", "program": "our DFT code", "known_error": "In our tests on over 100 crystals, our DFT code's and VASP's mean charges of an element differed by 0.01 e in the median, and by about 0.3 e at most, in perchlorates, where our DFT code's match a calculation with all the electrons."}, "notes": ["A Bader charge is not an oxidation state: in a salt it's usually smaller, and in an alloy it also counts how the atoms share the space.", "Our own script averages the atoms' charges, and gives any maximum of the density on a bond between two like atoms of a non-metal or metalloid to those atoms.", "The remaining notes are on the crystal's structure and ground state.", "In our tests on five chlorides and bromides, the gap in r²SCAN with a U was up to 1.5 eV too narrow. We have tested no fluoride, whose gap may be several eV too narrow.", "r²SCAN+U can choose the wrong magnetic order, or give one to a crystal that really has none."], "caution": "The crystal's structure or ground state is in some doubt; see the notes after the results.", "values": {"mean_charges_e": {"Ca": 1.69, "Cr": 1.62, "F": -0.83}, "mean_basin_volumes_Å3": {"Ca": 11.9, "Cr": 10.8, "F": 16.3}}, "structure": {"cell": {"a": 4.987, "c": 10.617}, "sites": [["Ca", "4e", 0, 0, 0.3344], ["Cr", "2a", 0, 0, 0], ["F", "4f", 0.285, 0.285, 0], ["F", "8j", 0.3125, 0.3125, 0.3369]], "relaxed_in": "r²SCAN+U (U = 1 eV on Cr)", "starting_structure": "a calculated one from the Alexandria database"}, "ground_state": {"method": "r²SCAN+U", "program": "our DFT code", "energy_above_hull_meV_per_atom": 98, "magnetic_order": "ferromagnetic", "kind_of_order_is_decided_in_this_method": false}, "notes_on_the_results": {"notes": ["The remaining notes are on the crystal's structure and ground state.", "The magnetic order is undecided, since the lowest states are too close to rank with confidence.", "The gap depends on the order: in r²SCAN+U and on the same k-points, another state, with opposed spins and no net moment, has a gap that is 0.06 eV wider."]}, "run_times": {"this_property": ["Our DFT code, r²SCAN+U single point with Bader charges (18 atoms, 144 k-points, spin-polarised): 64 s on 4 vCPUs (AMD EPYC)."]}}